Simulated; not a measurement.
{"formula": "BaPtBi", "space_group": "P-6m2", "property": "plasma frequency and Fermi velocity", "method": {"name": "r²SCAN+rVV10", "program": "The DFT code and BoltzTraP2 26.3.1", "known_error": "In our tests on 28 metals, its plasma frequencies missed the measured ones by 13% in the median and were mostly too high, most of all in the magnets Fe and FeSn, at 1.7 and 2.6 times the measured."}, "notes": ["BoltzTraP2 interpolated the bands from 192 irreducible k-points. The sums over the Fermi surface are at 300 K, without spin–orbit coupling. The plasma frequency is Drude's, unscreened. All electrons are taken to have one mean free path λ, which isn't calculated. Correlations that make electrons heavier are left out."], "structure": {"cell": {"a": 4.713, "c": 4.791}, "sites": [["Ba", "1a", 0, 0, 0], ["Pt", "1d", "1/3", "2/3", 0.5], ["Bi", "1f", "2/3", "1/3", 0.5]], "relaxed_in": "r²SCAN+rVV10", "starting_structure": "a calculated one, made by putting other elements into a structure from the Materials Project or the Crystallography Open Database and relaxing it with the learned potential PET-OMat"}, "values": {"plasma_frequency_eV": 3.97, "rms_fermi_velocity_1e5_m_per_s": 5.37, "resistivity_times_mean_free_path_1e-16_ohm_m2": 18.5, "lowest_plasma_frequency_eV": 2.33, "highest_plasma_frequency_eV": 4.58, "resistivity_times_mean_free_path_along_best_axis_1e-16_ohm_m2": 15.2, "resistivity_times_mean_free_path_along_worst_axis_1e-16_ohm_m2": 32.7}, "ground_state": {"method": "r²SCAN+rVV10", "program": "dft", "energy_above_hull_meV_per_atom": 10, "magnetic_order": "none"}, "notes_on_the_results": {"notes": ["The plasma frequency is 4.58 eV in the ab plane and 2.33 along c, with a root mean square of 3.97. On their own k-mesh, these sums have 0.64 states per eV and atom at the Fermi level.", "The resistivity times λ is 15.2 × 10⁻¹⁶ Ω m² in the ab plane and 32.7 along c, with a harmonic mean of 18.5."]}, "run_times": {"this_property": ["r²SCAN+rVV10 single point with band energies, 3 runs (3 atoms, 648 k-points): from 10 s (bands at 84 k-points) to 19 s (bands at 320 k-points) on 4 vCPUs (AMD EPYC), summing to 46 s.", "BoltzTraP2, band interpolation and Boltzmann transport, 2 runs (3 atoms, 2 bands): 8 s (84 irreducible k-points) and 8 s (192 irreducible k-points) on 4 vCPUs (AMD EPYC).", "Together these used 4.1 vCPU-minutes."]}}